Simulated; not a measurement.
{"material": "amorphous Sb₅₀S₅₀", "family": "infrared chalcogenide glasses", "design": {"base": "Sb", "second": "S", "second_percent": 50, "third": null, "third_percent": 0, "fourth": null, "fourth_percent": 0}, "nominal_atomic_percent": {"S": 50.0, "Sb": 50.0}, "method": "One cell of this glass, which learned potentials quenched from the melt and DFT then relaxed. One cell's values scatter about the glass's. The melts were cooled under a load, which was chosen to bring six trial glasses near their measured densities. So fast a quench leaves more disorder than a real glass has, and the composition may really crystallise or unmix. VASP then calculated the cells in r²SCAN+rVV10 at one k-point, without spin. A cell counts as relaxed if no force is over 0.15 eV/Å. A learned potential proposes how the ions follow a strain or a field, and directions in which it slides are pinned. That can leave one cell's modulus a fifth too high. The moduli are Voigt's averages, an upper bound. Neighbours are counted within 0.4 Å of the sum of their covalent radii but not across four-membered rings, and their means are over the atoms. The mean bond length averages each kind of bond's median. The formation energy is from the elements' crystals and molecules, whose runs had their own cutoff and k-meshes, with no correction. The electrons' responses are plain r²SCAN's. The spectrum is of independent electrons on a finer mesh, with the empty bands raised by HSE06's shift. Tauc's line is fitted where α is 100,000 to 400,000 per cm. The index is at 1550 nm, from that spectrum alone. The index leaves out the defects' absorption, below the Tauc gap or under 0.25 eV in r²SCAN. A nearly gapless cell's index can be a fifth from the others'.", "check_against_measurements": {"summary": "Against measurements on chalcogenide films and glasses, this method's mean error, and its root-mean-square error in a change, were: density 3% low and 4% (32 cases, and 1 with no value); Young's modulus 14% low and 20% (32 cases); index 7% high and 11% (18 cases); dielectric constant κ 4% high and 24% (8 cases, and 2 with no value); Tauc gap 22% low and 29% (27 cases). Over amorphous materials of all sorts, they were 1% high and 2% for 50 bond lengths, and 1% high and 13% for 53 coordination numbers. Between like materials the Tauc gap did no better than predicting no change. There were too few cases to judge dielectric constant κ. No formation energy or thermal conductivity was compared.", "properties": {"density": {"bar": "met", "least_change_taken_as_resolved": "10%"}, "Young's modulus": {"bar": "missed, with an error in a change of 20%, against a bar of 13% and 44% for predicting no change", "least_change_taken_as_resolved": "22%"}, "refractive index": {"bar": "missed, with an error in a change of 11%, against a bar of 3.5% and 22% for predicting no change", "least_change_taken_as_resolved": "13%"}, "mean bond length": {"bar": "missed, with an error in a change of 2.7% among films, against a bar of 2% and 22% for predicting no change", "least_change_taken_as_resolved": "4%"}, "mean coordination number": {"bar": "missed, with an error in a change of 13% (15% among films), against a bar of 10% and 69% for predicting no change", "least_change_taken_as_resolved": "17%"}}, "failed": {"Tauc gap, between like materials": "an error in a change of 29%, against a bar of 9% and 24% for predicting no change"}}, "atoms_in_the_cell": {"S": 50, "Sb": 50}, "density_g_per_cm3": 4.582, "youngs_modulus_gpa": 26.418, "mean_coordination": 2.62, "mean_bond_length_angstrom": 2.588, "formation_energy_ev_per_atom": -0.157, "refractive_index": 3.379, "tauc_gap_ev": 1.125, "bulk_modulus_gpa": 18.359, "shear_modulus_gpa": 10.482, "hse06_gap_between_levels_at_gamma_ev": 1.193, "failures": ["It gave no response to a field. The electrons didn't reach self-consistency."], "structure_from_the_learned_potential": {"cubic_cell_side_angstrom": 13.979, "positions_angstrom": {"S": [[12.643, 9.087, 9.239], [5.209, 4.921, 11.265], [13.901, 7.817, 6.039], [4.638, 3.698, 5.782], [5.095, 10.684, 9.429], [6.771, 13.219, 11.743], [7.656, 13.075, 1.411], [5.229, 13.145, 4.461], [12.355, 1.684, 3.486], [7.845, 12.621, 8.204], [5.895, 10.267, 2.375], [1.592, 13.483, 4.072], [2.555, 6.065, 4.112], [10.069, 12.472, 11.093], [1.231, 6.463, 9.288], [6.392, 2.274, 13.85], [13.725, 7.177, 12.641], [13.252, 10.654, 4.185], [6.953, 7.175, 4.35], [6.278, 2.04, 9.499], [3.021, 10.706, 6.295], [9.116, 9.201, 8.676], [13.914, 7.568, 2.246], [13.043, 12.602, 13.187], [12.147, 4.76, 10.65], [8.809, 4.269, 12.424], [9.347, 9.852, 2.985], [8.572, 4.012, 6.435], [0.871, 2.558, 5.541], [1.137, 3.042, 9.229], [3.622, 1.405, 11.686], [4.801, 8.652, 12.942], [12.379, 4.947, 4.594], [11.551, 8.992, 0.629], [3.878, 13.527, 1.1], [6.54, 10.08, 6.045], [10.265, 7.808, 11.598], [8.424, 5.205, 9.545], [7.056, 3.268, 3.429], [3.703, 3.08, 2.278], [3.351, 0.542, 7.293], [8.156, 9.998, 13.384], [9.118, 0.8, 4.775], [5.905, 5.706, 0.724], [2.455, 6.049, 0.245], [9.991, 7.277, 6.056], [9.553, 2.003, 1.28], [9.771, 6.18, 2.499], [12.838, 2.333, 13.828], [11.534, 12.576, 7.411]], "Sb": [[7.359, 11.827, 3.624], [12.24, 12.564, 9.717], [11.507, 7.208, 4.06], [6.23, 11.483, 0.13], [4.663, 4.779, 8.002], [4.951, 8.566, 4.885], [1.415, 0.105, 11.99], [1.316, 11.081, 8.02], [1.364, 10.142, 0.371], [7.308, 5.873, 7.471], [8.043, 4.021, 0.791], [5.116, 11.866, 7.077], [5.603, 1.339, 2.087], [1.29, 13.975, 8.493], [0.255, 12.911, 1.442], [1.099, 5.404, 2.324], [7.344, 6.112, 11.594], [13.362, 0.452, 6.275], [7.978, 7.861, 2.178], [8.349, 1.05, 8.538], [3.0, 11.712, 12.538], [3.175, 7.662, 11.175], [10.034, 10.844, 0.763], [7.194, 2.098, 5.722], [4.434, 4.119, 13.564], [4.964, 0.101, 10.171], [1.55, 10.017, 10.766], [12.263, 1.474, 10.216], [5.306, 8.223, 9.343], [3.403, 12.119, 3.069], [12.762, 9.989, 6.767], [12.381, 4.909, 7.099], [0.977, 8.936, 4.102], [11.441, 2.155, 7.51], [12.993, 9.542, 12.566], [11.282, 0.439, 13.951], [10.122, 2.739, 3.578], [3.621, 7.384, 7.2], [2.94, 1.422, 4.99], [1.275, 4.591, 7.326], [4.942, 4.891, 3.516], [0.665, 4.803, 10.952], [9.794, 9.672, 6.405], [11.701, 13.454, 2.68], [10.868, 7.425, 9.222], [9.56, 0.964, 11.227], [1.095, 1.533, 0.505], [3.513, 8.18, 0.961], [11.53, 6.018, 12.721], [7.71, 11.36, 10.34]]}}, "structure_relaxed_by_dft": {"cubic_cell_side_angstrom": 14.073, "positions_angstrom": {"S": [[12.81, 8.913, 9.234], [5.295, 4.858, 11.557], [13.985, 7.808, 6.004], [4.677, 3.596, 5.976], [4.892, 10.771, 9.35], [6.836, 13.399, 11.804], [7.81, 13.263, 1.484], [5.287, 13.295, 4.436], [12.448, 1.875, 3.453], [7.812, 12.699, 8.267], [6.027, 10.422, 2.398], [1.67, 13.603, 4.056], [2.5, 6.105, 4.075], [10.029, 12.654, 11.12], [1.196, 6.439, 9.308], [6.415, 2.43, 14.04], [13.729, 7.329, 12.669], [13.251, 10.653, 4.238], [7.129, 7.257, 4.382], [6.212, 2.026, 9.415], [3.026, 10.798, 5.994], [9.306, 9.338, 8.806], [13.869, 7.545, 2.248], [13.08, 12.72, 13.354], [12.228, 4.765, 10.681], [8.935, 4.369, 12.605], [9.494, 9.924, 3.056], [8.568, 4.008, 6.605], [0.862, 2.435, 5.714], [1.111, 3.001, 9.274], [3.656, 1.463, 11.811], [4.89, 8.638, 12.999], [12.481, 4.963, 4.676], [11.637, 9.141, 0.513], [4.035, 13.793, 1.087], [6.575, 10.165, 5.998], [10.385, 7.791, 11.694], [8.411, 5.205, 9.67], [7.155, 3.447, 3.51], [3.749, 3.061, 2.503], [3.231, 0.338, 7.504], [8.317, 10.218, 13.501], [9.166, 0.846, 4.711], [5.657, 5.817, 1.092], [2.33, 6.183, 0.195], [10.153, 7.297, 6.239], [9.763, 2.373, 1.293], [9.906, 6.251, 2.511], [13.097, 2.428, 13.894], [11.692, 12.547, 7.485]], "Sb": [[7.447, 11.984, 3.689], [12.262, 12.652, 9.842], [11.641, 7.249, 4.157], [6.404, 11.674, 0.183], [4.639, 4.861, 8.06], [5.055, 8.575, 4.827], [1.508, 0.094, 12.074], [1.494, 10.748, 7.944], [1.401, 10.101, 0.1], [7.322, 5.925, 7.561], [8.109, 4.154, 0.91], [5.074, 11.913, 7.028], [5.704, 1.407, 2.172], [1.114, 13.621, 8.397], [0.263, 13.04, 1.503], [1.091, 5.421, 2.275], [7.392, 6.117, 11.728], [13.416, 0.312, 6.193], [8.14, 7.948, 2.208], [8.315, 1.022, 8.516], [3.142, 11.856, 12.723], [3.28, 7.686, 11.305], [10.166, 11.015, 0.868], [7.227, 2.117, 5.711], [4.409, 4.176, 13.826], [4.941, 0.133, 10.257], [1.552, 10.018, 11.231], [12.292, 1.491, 10.208], [5.288, 8.342, 9.292], [3.492, 12.294, 3.01], [12.931, 10.032, 6.764], [12.395, 4.825, 7.171], [0.916, 8.926, 4.039], [11.514, 2.039, 7.453], [12.479, 9.382, 12.215], [11.506, 0.555, 13.925], [10.205, 2.887, 3.699], [3.645, 7.426, 7.135], [2.981, 1.381, 5.182], [1.224, 4.612, 7.4], [4.984, 4.944, 3.656], [0.702, 4.757, 10.958], [9.922, 9.71, 6.506], [11.782, 13.758, 2.64], [10.936, 7.362, 9.183], [9.545, 1.085, 11.212], [1.206, 1.508, 0.521], [3.562, 8.236, 0.932], [11.647, 5.909, 12.803], [7.746, 11.526, 10.457]]}}, "run_times": ["melt and quench on a learned NEP in LAMMPS, and an anneal on PET-MAD-S 1.6, 6 runs (100 atoms): 814 to 1,102 s each on 4 vCPUs (AMD EPYC, Intel Xeon).", "r²SCAN+rVV10 relaxation in VASP, 6 runs (100 atoms): 351 to 1,582 s each on 16 vCPUs (AMD EPYC, Intel Xeon).", "r²SCAN response to a field in VASP, 2 runs (100 atoms): 2,236 to 2,922 s each on 16 vCPUs (AMD EPYC, Intel Xeon).", "r²SCAN+rVV10 force constants in VASP (100 atoms): 674 s on 16 vCPUs (AMD EPYC).", "r²SCAN+rVV10 elastic constants in VASP, 6 runs (100 atoms): 563 to 1,477 s each on 16 vCPUs (AMD EPYC, Intel Xeon).", "HSE06 levels in VASP, 4 runs (100 atoms): 160 to 279 s each on 16 vCPUs (AMD EPYC, Intel Xeon).", "r²SCAN optical spectrum in VASP, 4 runs (100 atoms): 422 to 611 s each on 16 vCPUs (AMD EPYC, Intel Xeon).", "r²SCAN response to a field in VASP, with no result, 2 runs: 4,004 to 4,730 s each on 16 vCPUs (AMD EPYC)."]}